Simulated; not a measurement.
{"formula": "CaC2", "space_group": "Immm", "property": "electronic permittivity and Born charges", "method": {"name": "HSE06 perturbation theory, with the ions held, on the structure from r²SCAN", "program": "dft", "known_error": "In our tests of HSE06 on 19 crystals without moments, the electronic permittivity was typically 2% from the measured one, and at worst 35% too low."}, "notes": ["The indices and the reflectance, at normal incidence, hold well below the gap and above the vibrations, and the polarisability is by Clausius and Mossotti's relation. A single permittivity is a mean over directions, and the single index and the reflectance follow from the mean electronic permittivity. The principal indices are listed lowest first, and the birefringence is their spread.", "Tensors have x along a and y in the plane of a and b, and a Born tensor is that of the atom at its site's listed position, with a row for each direction of the field.", "The structure's stability wasn't tested in HSE06.", "The remaining notes are on the crystal's structure and ground state.", "The gap in r²SCAN is typically 20 to 30% too narrow, by our tests."], "structure": {"cell": {"a": 3.779, "b": 4.87, "c": 5.33}, "sites": [["Ca", "2a", 0, 0, 0], ["C", "4h", 0, 0.1282, 0.5]], "relaxed_in": "r²SCAN", "starting_structure": "a calculated one from the Materials Project"}, "values": {"electronic_permittivity": 3.52, "refractive_index": 1.88, "principal_refractive_indices": [1.773, 1.823, 2.02], "birefringence": 0.247, "reflectance_below_the_gap": 0.093, "electronic_polarisability_Å3_per_formula_unit": 5.34, "electronic_permittivity_tensor": [[3.15, 0, 0], [0, 4.08, 0], [0, 0, 3.32]], "born_charges_e": [{"site": "Ca", "mean": 2.31, "tensor": [[2.21, 0, 0], [0, 2.34, 0], [0, 0, 2.39]]}, {"site": "C", "mean": -1.16, "tensor": [[-1.1, 0, 0], [0, -1.17, 0], [0, 0, -1.19]]}]}, "measured": ["Measured on CaC2 (phase not stated): refractive index 1.75 (at 589 nm, tetragonal form).", "Measured on CaC2 (tetragonal, I4/mmm): refractive index 1.75 (at 589 nm, 298 K).", "Measured on CaC2 (I4/mmm): size of the birefringence 0.05 (at 589 nm)."], "ground_state": {"method": "r²SCAN", "program": "dft", "energy_above_hull_meV_per_atom": 97, "magnetic_order": "none"}, "notes_on_the_results": {"notes": ["The remaining notes are on the crystal's structure and ground state.", "Another structure of this formula, one from the Materials Project in space group C2/c, lies 7 meV per atom below the crystal."]}, "run_times": {"this_property": ["HSE06 single point (3 atoms, 96 k-points): 2 s on 16 vCPUs (AMD EPYC).", "HSE06 DFPT permittivity and Born charges with their ground state (3 atoms, 96 k-points, further k-points of its own for the field's response): 14 s on 16 vCPUs (Intel Xeon).", "Together these used 4.3 vCPU-minutes."]}}